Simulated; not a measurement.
{"formula": "SrGa2Si2O8", "space_group": "P2_1/c", "property": "point defect", "of": {"defect": "Al on Si's site", "site": ["Si", "4e", 0.0595, 0.0817, 0.7435]}, "method": {"name": "HSE06 supercell at one k-point, with the atoms held where r²SCAN left them after a search in PBEsol, and corrected for its size", "program": "VASP 6.6.1, with our DFT code for the band gap and the permittivities, and pydefect 0.10.1 for the correction", "known_error": "Only two deep acceptors' levels were checked, which were 0.06 and 0.13 eV deeper than measured; it binds localised holes less deeply than our study in r²SCAN, by up to 2 eV in the widest gaps."}, "notes": ["Charges from +1 to −1 were calculated, in a supercell of 104 atoms whose images lie 12.2 Å apart. There, at one mean-value k-point, away from Γ, VASP relaxed eleven defect structures with PBEsol, and then, with r²SCAN, the best at each charge that the defect held. A relaxation stops, often at its first step in the second functional, once it is predicted to gain under 4 meV more in the first or 8 meV in the second, and that gain is counted. One that runs out of steps may have up to 50 meV left. The size correction (after Kumagai and Oba) uses a static permittivity of 6.5 to 7.1 by axis. Of two sites it is on the one that is lowest at a charge of −1, by 0.08 eV in PBEsol. Its other charges were started only there, and on another site its levels may differ.", "Only the nearest neighbours are listed, so longer bonds may be left out.", "The remaining notes are on the crystal's structure and ground state.", "The gap in r²SCAN is typically 20 to 30% too narrow, by our tests."], "caution": "Some of these results are doubtful; see the notes after them.", "structure": {"cell": {"a": 8.406, "b": 9.512, "c": 9.01, "beta": 90.72}, "sites": [["Sr", "4e", 0.2484, 0.0865, 0.1113], ["Ga", "4e", 0.0731, 0.6902, 0.0534], ["Ga", "4e", 0.4305, 0.0747, 0.7282], ["Si", "4e", 0.0595, 0.0817, 0.7435], ["Si", "4e", 0.4463, 0.7008, 0.062], ["O", "4e", 0.0115, 0.0689, 0.3098], ["O", "4e", 0.0593, 0.6285, 0.6232], ["O", "4e", 0.0635, 0.1932, 0.6074], ["O", "4e", 0.2365, 0.0741, 0.8197], ["O", "4e", 0.2747, 0.6441, 0.0067], ["O", "4e", 0.4261, 0.1965, 0.5727], ["O", "4e", 0.4382, 0.6363, 0.6193], ["O", "4e", 0.4842, 0.0985, 0.3058]], "relaxed_in": "r²SCAN", "starting_structure": "a calculated one from the Materials Project"}, "values": {"host_band_gap_eV": 5.97, "stable_charges": [0, -1], "further_charges_may_be_stable": true, "transition_levels": [{"charges": "0/-1", "above_valence_band_eV": 1.23, "below_conduction_band_eV": 4.73}]}, "ground_state": {"method": "r²SCAN", "program": "our DFT code", "energy_above_hull_meV_per_atom": 0, "magnetic_order": "none"}, "notes_on_the_results": {"notes": ["VASP then ran HSE06 on two of the defect's structures and on the perfect cell, with the atoms held. Those are the states that were stable in r²SCAN or might become so, and the hybrid hasn't tested any other charge. The valence-band top is the perfect cell's highest level, moved by r²SCAN's step from its k-point to the true top, and the gap of 6.0 eV is HSE06's by our DFT code.", "As the Fermi level rises through the gap, the defect's charge goes from 0 to −1. (0/−1) lies 1.23 eV above the valence-band top and 4.73 eV below the conduction-band bottom. No positive state was found to be stable in the gap (but no starting structure put a second hole into the first one's distortion).", "Counting from the valence-band top, the study from r²SCAN's energies, in the same gap, has (0/−1) at 2.10 eV. That study's energy at a charge of 0 isn't plain r²SCAN's, whose self-interaction tends to spread a carrier. The trapped hole's energy is taken from its orbital, as calculated in the same structure without that carrier.", "At a charge of −1, it has 4 O at 1.74 Å, where Si had 4 O at 1.63 Å. At a charge of 0, with one unpaired electron and 76% of the atoms' spin on one O, it has 4 O at 1.71 to 1.83 Å, where Si had 4 O at 1.63 Å.", "With self-interaction taken out, the study in r²SCAN traps a hole 2.10 eV from the valence-band top, at a charge of 0. Methods can differ by half an eV or more on such a carrier, even on one structure.", "HSE06 often makes so wide a gap too narrow, by a few tenths of an eV or, in the widest, by over 2 eV, so levels may lie further from one edge or both than is given, and one just inside the true gap may be missed.", "The remaining notes are on the crystal's structure and ground state.", "Learned potentials relaxed some other structures of this formula and put them higher, and DFT didn't calculate them, so one may still be lower."]}, "run_times": {"this_property": ["Our DFT code, r²SCAN single point (52 atoms, 16 k-points): 17 s on 16 vCPUs (Intel Xeon).", "Our DFT code, HSE06 single point (52 atoms, 8 k-points): 2.5 min on 32 vCPUs (Intel Xeon).", "Our DFT code, r²SCAN single point with band energies (52 atoms, 36 k-points, bands at 4 k-points): 33 s on 16 vCPUs (Intel Xeon).", "Our DFT code, r²SCAN DFPT Γ-point phonons, permittivity and Born charges with their ground state (52 atoms, 16 k-points, further k-points of its own for the field's response): 5.0 min on 16 vCPUs (Intel Xeon).", "pydefect, finite-size charge corrections, 19 runs: 2 to 3 s each on 4 vCPUs (AMD EPYC), summing to 50 s.", "Its runs, timed or not, include those on the perfect crystal, and the semilocal search for the defect's structures."]}}